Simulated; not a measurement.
{"formula": "Ga2TeSeS", "space_group": "Cc", "property": "Raman spectrum", "method": {"name": "harmonic modes at Γ, from force constants by displacements in r²SCAN+rVV10, and Born charges and Raman tensors by perturbation theory in r²SCAN, with Placzek's formula for a powder's areas at 532 nm and 300 K, off resonance", "program": "The DFT code, with our own scripts for the modes, their symmetries and their areas", "known_error": "In our tests on 40 insulators, half of 110 measured Raman lines were met within 1.4%, and nine in ten within 7%; the line of largest area was the one that is measured strongest in 8 of 10 crystals (whose spectra we took from memory), and no efficiency was set against a measured one."}, "notes": ["Strongest means of largest area. Widths aren't calculated, and a narrow line may stand taller.", "Only a few kinds of bond are examined in naming a mode's motion, so it may also stretch others.", "Stability away from Γ wasn't calculated.", "The values leave out spin–orbit coupling.", "The remaining notes are on the crystal's structure and ground state.", "The gap in r²SCAN+rVV10 is typically 20 to 30% too narrow, by our tests."], "caution": "Some of these results are doubtful; see the notes after them.", "structure": {"cell": {"a": 11.7, "b": 6.903, "c": 7.631, "beta": 121.27}, "sites": [["Ga", "4a", 0, 0.0535, 0], ["Ga", "4a", 0.1623, 0.386, 0.5061], ["Te", "4a", 0.0105, 0.4183, 0.1072], ["Se", "4a", 0.3606, 0.412, 0.1233], ["S", "4a", 0.1977, 0.0896, 0.6377]], "relaxed_in": "r²SCAN+rVV10", "starting_structure": "a calculated one from the Open Quantum Materials Database"}, "values": {"lines_allowed_by_symmetry": 27, "strongest_line_cm-1": 161, "strongest_line_percent_of_area": 34, "strongest_line_efficiency_1e-9_per_cm_per_sr": 2400, "total_efficiency_1e-9_per_cm_per_sr": 7000, "lines": [{"frequency_cm-1": 51, "symmetry": "A′", "area_percent_of_strongest": 12, "kinetic_energy_and_motion": "Ga 38%, Te 32%, S 17%"}, {"frequency_cm-1": 52, "symmetry": "A″", "area_percent_of_strongest": 4, "kinetic_energy_and_motion": "Te 43%, Ga 31%"}, {"frequency_cm-1": 73, "symmetry": "A″", "area_percent_of_strongest": 1, "kinetic_energy_and_motion": "Te 43%, Ga 41%"}, {"frequency_cm-1": 75, "symmetry": "A′", "area_percent_of_strongest": 2, "kinetic_energy_and_motion": "Ga 43%, Se 22%, Te 20%"}, {"frequency_cm-1": 82, "symmetry": "A″", "area_percent_of_strongest": 5, "kinetic_energy_and_motion": "S 33%, Ga 31%, Se 28%"}, {"frequency_cm-1": 86, "symmetry": "A′", "area_percent_of_strongest": 50, "kinetic_energy_and_motion": "S 40%, Ga 24%, Te 18%"}, {"frequency_cm-1": 95, "symmetry": "A′", "area_percent_of_strongest": 11, "kinetic_energy_and_motion": "Te 29%, Ga 28%, Se 27%"}, {"frequency_cm-1": 104, "symmetry": "A″", "area_percent_of_strongest": 1, "kinetic_energy_and_motion": "Ga 51%, Te 30%"}, {"frequency_cm-1": 110, "symmetry": "A′", "area_percent_of_strongest": 23, "kinetic_energy_and_motion": "Se 29%, Ga 28%, S 22%"}, {"frequency_cm-1": 119, "symmetry": "A″", "area_percent_of_strongest": "<1", "kinetic_energy_and_motion": "S 53%, Se 27%"}, {"frequency_cm-1": 127, "symmetry": "A″", "area_percent_of_strongest": 7, "kinetic_energy_and_motion": "Ga 41%, Te 21%, S 19%"}, {"frequency_cm-1": 161, "symmetry": "A′", "area_percent_of_strongest": 100, "kinetic_energy_and_motion": "Ga 45%, Te 26%, S 19%"}, {"frequency_cm-1": 185, "symmetry": "A″", "area_percent_of_strongest": 2, "kinetic_energy_and_motion": "Te 50%, Ga 39%"}, {"frequency_cm-1": 187, "symmetry": "A′", "area_percent_of_strongest": 4, "kinetic_energy_and_motion": "Ga 54%, Te 38%"}, {"frequency_cm-1": 191, "symmetry": "A″", "area_percent_of_strongest": 5, "kinetic_energy_and_motion": "Ga 53%, Te 40%"}, {"frequency_cm-1": 193, "symmetry": "A′", "area_percent_of_strongest": 21, "kinetic_energy_and_motion": "Ga 48%, Te 37%"}, {"frequency_cm-1": 197, "symmetry": "A″", "area_percent_of_strongest": 2, "kinetic_energy_and_motion": "Se 54%, Ga 37%"}, {"frequency_cm-1": 206, "symmetry": "A′", "area_percent_of_strongest": "<1", "kinetic_energy_and_motion": "Ga 50%, Se 39%"}, {"frequency_cm-1": 207, "symmetry": "A″", "area_percent_of_strongest": "<1", "kinetic_energy_and_motion": "Ga 49%, Se 39%"}, {"frequency_cm-1": 214, "symmetry": "A′", "area_percent_of_strongest": 2, "kinetic_energy_and_motion": "Ga 54%, Se 41%"}, {"frequency_cm-1": 218, "symmetry": "A″", "area_percent_of_strongest": "<1", "kinetic_energy_and_motion": "Ga 54%, Se 44%"}, {"frequency_cm-1": 227, "symmetry": "A″", "area_percent_of_strongest": 2, "kinetic_energy_and_motion": "Ga 69%, Se 25%"}, {"frequency_cm-1": 228, "symmetry": "A′", "area_percent_of_strongest": 4, "kinetic_energy_and_motion": "Ga 52%, Se 45%"}, {"frequency_cm-1": 359, "symmetry": "A″", "area_percent_of_strongest": 3, "kinetic_energy_and_motion": "S 64%, Ga 35%; stretches Ga–S"}, {"frequency_cm-1": 363, "symmetry": "A′", "area_percent_of_strongest": 24, "kinetic_energy_and_motion": "S 62%, Ga 38%; stretches Ga–S"}, {"frequency_cm-1": 382, "symmetry": "A′", "area_percent_of_strongest": 2, "kinetic_energy_and_motion": "S 77%, Ga 23%; stretches Ga–S"}, {"frequency_cm-1": 383, "symmetry": "A″", "area_percent_of_strongest": "<1", "kinetic_energy_and_motion": "S 77%, Ga 23%; stretches Ga–S"}], "optical_modes_by_where_symmetry_allows_them": {"Raman and infrared": "13A′ + 14A″"}, "mean_electronic_permittivity": 6.92}, "ground_state": {"method": "r²SCAN+rVV10", "program": "dft", "energy_above_hull_meV_per_atom": 37, "magnetic_order": "none"}, "notes_on_the_results": {"notes": ["In the vibration at 161 cm⁻¹, with the largest move of an atom taken as 0.1 Å, the first-order changes of length include +0.02 to +0.05 Å for Ga–Se (2.44 to 2.47 Å long, and changing most at 2.44) and +0.01 to +0.13 Å for Ga–Te (2.62 to 2.64 Å long, and changing most at 2.64).", "For the three strongest lines, the sites with at least 15% of the kinetic energy are: Ga2 (37%), Te (26%) and S (19%) in the A′ line at 161 cm⁻¹; S (40%), Ga2 (22%), Te (18%) and Se (17%) in the A′ line at 86 cm⁻¹; S (62%), Ga2 (19%) and Ga1 (18%) in the A′ line at 363 cm⁻¹. An element's sites are numbered in the structure's order.", "With a least direct gap of only 2.04 eV in r²SCAN+rVV10, the Raman strengths are rough, and in our test a gap of 1.2 eV gave ZnO the wrong strongest line. They grow fast as a gap narrows, so any error in the gap shows in them, and a laser of 2.33 eV that is near the real gap, or above it, gives other strengths, by resonance.", "Polar modes are given at their transverse frequencies, with only the Raman area that is scattered within about 15 cm⁻¹ of those. Their longitudinal and oblique waves scatter at other frequencies, up to 405 cm⁻¹, and are left out of the lines, the total and the shares."]}, "run_times": {"this_property": ["r²SCAN+rVV10 finite-difference Γ-point phonons with their ground state (10 atoms, 60 k-points): 1.9 min on 16 vCPUs (AMD EPYC).", "r²SCAN DFPT permittivity and Born charges with their ground state (10 atoms, 60 k-points, further k-points of its own for the field's response): 32 s on 16 vCPUs (AMD EPYC).", "r²SCAN DFPT Raman tensors and χ⁽²⁾ with their ground state (10 atoms, 48 k-points, 180-point k-mesh for the density and further k-points of its own for the field's response): 4.1 min on 16 vCPUs (AMD EPYC).", "Together these used 1.7 vCPU-hours."]}}